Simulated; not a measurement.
{"formula": "AgCuS", "space_group": "Cmcm", "property": "Bader charges", "method": {"name": "r²SCAN, with Bader's analysis of the density", "program": "our DFT code", "known_error": "In our tests on over 100 crystals, our DFT code's and VASP's mean charges of an element differed by 0.01 e in the median, and by about 0.3 e at most, in perchlorates, where our DFT code's match a calculation with all the electrons."}, "notes": ["A Bader charge is not an oxidation state: in a salt it's usually smaller, and in an alloy it also counts how the atoms share the space.", "Our own script averages the atoms' charges, and gives any maximum of the density on a bond between two like atoms of a non-metal or metalloid to those atoms.", "The remaining notes are on the crystal's structure and ground state.", "r²SCAN puts Cu's and Ag's filled d levels too high, so such a compound's gap is typically 0.6 to 1.1 eV too narrow, and can close."], "values": {"mean_charges_e": {"Ag": 0.34, "Cu": 0.44, "S": -0.78}, "mean_basin_volumes_Å3": {"Ag": 21.1, "Cu": 13.5, "S": 20.4}}, "structure": {"cell": {"a": 3.93, "b": 6.766, "c": 8.273}, "sites": [["Ag", "4a", 0, 0, 0], ["Cu", "4c", 0, 0.4709, 0.25], ["S", "4c", 0, 0.8071, 0.25]], "relaxed_in": "r²SCAN", "starting_structure": "a measured one from the Crystallography Open Database"}, "ground_state": {"method": "r²SCAN", "program": "our DFT code", "energy_above_hull_meV_per_atom": 17, "magnetic_order": "none"}, "run_times": {"this_property": ["Our DFT code, r²SCAN single point with Bader charges (6 atoms, 384 k-points): 13 s on 4 vCPUs (Intel Xeon)."]}}